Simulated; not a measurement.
{"formula": "Zn4Si2O7(OH)2·H2O", "space_group": "Imm2", "property": "relaxed structure and ground state", "method": {"name": "r²SCAN+D4", "program": "dft", "in_general": "The crystal is relaxed with density functional theory in a plane-wave PAW code, using r²SCAN+D4, with spin. That is r²SCAN, a meta-GGA functional, with the D4 correction for dispersion forces. DFT starts from a learned potential's guess (PET-MAD or PET-OMat) where that lies near the starting structure, and from the starting structure too where the guess goes far. A few collinear magnetic orders are tried wherever a moment survives, and the relaxation keeps the starting symmetry unless such an order lowers it. All this is at 0 K, for perfectly ordered crystals, without zero-point energy, spin–orbit coupling or a Hubbard U. D4 adds an attraction between pairs of atoms, whose strength goes by their elements, their numbers of neighbours and their estimated charges, and a term for triples. For many elements the pairs' strength can change abruptly with the number of neighbours, which put steps of up to 40 meV per atom in the energies of their measured crystals as we scaled the cells. Such steps turned up with Be, Na, Mg, K, Ca, Cr, Mn, Fe, Co, Ni, Rb, Sr, Tc, Ru, Pd, In, Sn, Cs, Ba, Eu, Re, Os, Tl and Pb, though seldom with some of them. Smaller ones, of up to about 7 meV per atom, also turned up with some of the other elements, most often Mo and W."}, "notes": ["Its formula, as written here, counts as 2 formula units."], "values": {"volume_Å3_per_atom": 11.38, "density_g_per_cm3": 3.52, "formation_energy_eV_per_atom": -1.906, "band_gap_eV": 3.86, "least_direct_gap_eV": 4.06, "magnetic_order": "none"}, "structure": {"cell": {"a": 8.393, "b": 10.701, "c": 5.067}, "sites": [["Zn", "8e", 0.2036, 0.1616, 0], ["H", "4c", 0.3794, 0, 0.1758], ["H", "4c", 0.4108, 0, 0.649], ["Si", "4d", 0, 0.1463, 0.5071], ["O", "2a", 0, 0, 0.5967], ["O", "2b", 0, 0.5, 0.0272], ["O", "4c", 0.3063, 0, 0.0282], ["O", "4d", 0, 0.1639, 0.1899], ["O", "8e", 0.1605, 0.2059, 0.6339]], "relaxed_in": "r²SCAN+D4", "starting_structure": "a measured one from the Crystallography Open Database", "before_relaxation": {"space_group": "Imm2", "cell": {"a": 8.367, "b": 10.73, "c": 5.115}, "sites": [["Zn", "8e", 0.2047, 0.1613, 0], ["H", "4c", 0.374, 0, 0.1904], ["H", "4c", 0.4256, 0, 0.6432], ["Si", "4d", 0, 0.1465, 0.5076], ["O", "2a", 0, 0, 0.5912], ["O", "2b", 0, 0.5, 0.0195], ["O", "4c", 0.305, 0, 0.041], ["O", "4d", 0, 0.1669, 0.1938], ["O", "8e", 0.1602, 0.2055, 0.6362]]}}, "measured": ["Measured at an unlisted temperature: a = 8.367 Å, b = 10.730 Å and c = 5.115 Å (Zeitschrift für Kristallographie, 1977; COD 9008269). The relaxed volume is 0.9% smaller. In the measured cell, the relaxed fractional coordinates put every atom but H within 0.06 Å of its measured place, and every H within 0.13 Å. A measured place of H is often rough, above all where it was found with X-rays, which hardly see H and put it too near the atom that it is bonded to."], "notes_on_the_results": {"notes": ["Relaxed Zn₄Si₂O₇(OH)₂·H₂O (its formula unit is taken as Zn₂H₂SiO₅): space group Imm2, 20 atoms in the primitive cell, 11.38 Å³ per atom, 3.52 g/cm³", "Neighbours: Zn has 4 O (2 at 1.94, 1 at 1.95 and 1 at 1.96 Å) [ZnO₄ tetrahedron, angles 105 to 112°]. H1 and H2 have 1 O at 0.97 Å, and face 1 O at 2.05 to 2.11 Å (O–H···O 154 to 170°). Si has 4 O (3 at 1.62 and 1 at 1.63 Å) [SiO₄ tetrahedron, angles 106 to 113°]. O1 has 2 Si at 1.63 Å (148° apart). O2 has 2 H at 0.97 Å (101° apart). O3 has 1 H at 0.97 Å and 2 Zn at 1.94 Å (Zn–O–Zn 126°). O4 and O5 have 1 Si at 1.62 Å and 2 Zn at 1.94 to 1.96 Å. The shortest Zn–Si distance is 3.03 Å, Si–Si 3.13 Å and Zn–Zn 3.26 Å.", "Formation energy: −1.906 eV per atom, from hcp Zn (space group P6_3/mmc), H₂ molecules, Si (space group Fd-3m) and O₂ molecules.", "Magnetism: no moments survive from a start with parallel spins.", "Band gap (r²SCAN+D4): 3.86 eV, indirect, from a point near k = (0, 0.85, 0.4) to Γ. The least direct gap is 4.06 eV, at Γ. Here k is in the reciprocal axes of the conventional cell."]}, "run_times": {"this_calculation": ["r²SCAN+D4 single point (20 atoms, 45 k-points, spin-polarised): 29 s on 4 vCPUs (AMD EPYC).", "r²SCAN+D4 relaxation (20 atoms, 45 k-points, 10 steps): 1.7 min on 4 vCPUs (AMD EPYC).", "r²SCAN+D4 relaxation (20 atoms, 192 k-points, 2 steps): 11 s on 16 vCPUs (AMD EPYC).", "r²SCAN+D4 single point with band energies (20 atoms, 45 k-points, bands at 55 k-points): 9 s on 16 vCPUs (AMD EPYC).", "r²SCAN+D4 single point with band energies, 2 runs (20 atoms, 45 k-points): 15 s (bands at 15 k-points) and 19 s (bands at 24 k-points) on 4 vCPUs (AMD EPYC).", "Together these used 16 vCPU-minutes."]}}